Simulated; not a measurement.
{"formula": "C4H2N2O2STl2", "space_group": "P2_1/c", "property": "spin–orbit splittings at the band edges", "method": {"name": "r²SCAN with spin–orbit coupling", "program": "dft", "known_error": "In our tests on 11 semiconductors with no atom heavier than tellurium, r²SCAN's split-off energies were typically 5% under the measured ones (in Carrier and Wei, arXiv:cond-mat/0403409), while its gaps are usually too narrow, and its spin splittings have had only one test against measurement (Sakano et al., arXiv:1205.3005)."}, "notes": ["The bands, and so the gap, were made self-consistent with spin–orbit coupling, with no atom moved.", "The crystal has an inversion, which with time reversal keeps every level twofold, so no band's spins are split.", "Coordinates of k are in the reciprocal axes of the conventional cell.", "The remaining notes are on the crystal's structure and ground state.", "The gap in r²SCAN+rVV10 is typically 20 to 30% too narrow, by our tests.", "With spin–orbit coupling a gap in r²SCAN+rVV10 is usually too narrow, so it needn't be nearer the real one than the gap without."], "caution": "The crystal's structure or ground state is in some doubt; see the notes after the results.", "values": {"r²SCAN_gap_without_the_coupling_eV": 2.61, "r²SCAN_gap_with_the_coupling_eV": 2.49, "valence_top_at": "near k = (0, 0.42, 0)", "conduction_bottom_at": "zone-boundary point k = (0.5, 0, 0)", "valence_spin_splitting_meV": 0, "valence_spin_splitting_coefficient_α_eV_Å": 0, "conduction_spin_splitting_meV": 0, "conduction_spin_splitting_coefficient_α_eV_Å": 0}, "structure": {"cell": {"a": 3.756, "b": 12.748, "c": 15.081, "beta": 98.45}, "sites": [["Tl", "4e", 0.0665, 0.1721, 0.0581], ["Tl", "4e", 0.0719, 0.0971, 0.3996], ["C", "4e", 0.4115, 0.5241, 0.2961], ["C", "4e", 0.4342, 0.0515, 0.8644], ["C", "4e", 0.4466, 0.6033, 0.8044], ["C", "4e", 0.4854, 0.6561, 0.6527], ["O", "4e", 0.3262, 0.6198, 0.3072], ["O", "4e", 0.4578, 0.7305, 0.5966], ["N", "4e", 0.4328, 0.6786, 0.7402], ["N", "4e", 0.4844, 0.0042, 0.7123], ["H", "4e", 0.3872, 0.7556, 0.7566], ["H", "4e", 0.3753, 0.0306, 0.9302], ["S", "4e", 0.3775, 0.638, 0.9113]], "relaxed_in": "r²SCAN+rVV10", "starting_structure": "a measured one from the Crystallography Open Database"}, "ground_state": {"method": "r²SCAN+rVV10", "program": "dft", "energy_above_hull_meV_per_atom": 117, "magnetic_order": "none"}, "notes_on_the_results": {"notes": ["Without the coupling, neither edge is a threefold level that lies clear of the other bands, so no split-off energy is given.", "The remaining notes are on the crystal's structure and ground state.", "The ground state's band edges weren't searched for again with spin–orbit coupling, so its gap with that may be too wide."]}, "run_times": {"this_property": ["r²SCAN single point, 2 runs (52 atoms): 11 s (20 k-points) and 19 s (56 k-points) on 16 vCPUs (AMD EPYC).", "r²SCAN single point with band energies, 3 runs (52 atoms, 20 k-points): from 14 s (bands at 31 k-points) to 31 s (bands at 69 k-points) on 16 vCPUs (AMD EPYC), summing to 67 s.", "r²SCAN+SOC single point with band energies (52 atoms, 20 k-points, with a search for the band edges over many further k-points): 40 s on 16 vCPUs (AMD EPYC).", "Together these used 37 vCPU-minutes."]}}